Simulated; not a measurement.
{"formula": "Ti5FeZn4", "space_group": "P4/mmm", "property": "plasma frequency and Fermi velocity", "method": {"name": "r²SCAN", "program": "The DFT code and BoltzTraP2 26.3.1", "known_error": "In our tests on 28 metals, its plasma frequencies missed the measured ones by 13% in the median and were mostly too high, most of all in the magnets Fe and FeSn, at 1.7 and 2.6 times the measured."}, "notes": ["BoltzTraP2 interpolated the bands from 144 irreducible k-points. The sums over the Fermi surface are at 300 K, without spin–orbit coupling. The plasma frequency is Drude's, unscreened. All electrons are taken to have one mean free path λ, which isn't calculated. Correlations that make electrons heavier are left out.", "These are the figures of the magnetic order that is given, and can change much with that order.", "The remaining notes are on the crystal's structure and ground state.", "r²SCAN puts the magnetic metals Cr, Fe and Co too low in energy beside many of their compounds, so one that has been made can seem unstable, most of all where that element is among its competing phases.", "r²SCAN can give a metal moments that are too large, or that the real one lacks, and can choose the wrong order."], "values": {"plasma_frequency_eV": 2.89, "rms_fermi_velocity_1e5_m_per_s": 3.67, "resistivity_times_mean_free_path_1e-16_ohm_m2": 22.5, "lowest_plasma_frequency_eV": 1.28, "highest_plasma_frequency_eV": 3.43, "resistivity_times_mean_free_path_along_best_axis_1e-16_ohm_m2": 16.4, "resistivity_times_mean_free_path_along_worst_axis_1e-16_ohm_m2": 87.5, "spin_polarisation_of_current_percent": 29}, "structure": {"cell": {"a": 3.019, "c": 16.484}, "sites": [["Ti", "1a", 0, 0, 0], ["Ti", "2g", 0, 0, 0.2084], ["Ti", "2g", 0, 0, 0.4133], ["Fe", "1d", 0.5, 0.5, 0.5], ["Zn", "2h", 0.5, 0.5, 0.1045], ["Zn", "2h", 0.5, 0.5, 0.3113]], "relaxed_in": "r²SCAN", "starting_structure": "a calculated one from the Alexandria database"}, "ground_state": {"method": "r²SCAN", "program": "dft", "energy_above_hull_meV_per_atom": 21, "magnetic_order": "ferrimagnetic"}, "notes_on_the_results": {"notes": ["The plasma frequency is 3.43 eV in the ab plane and 1.28 along c, with a root mean square of 2.89.", "The resistivity times λ is 16.4 × 10⁻¹⁶ Ω m² in the ab plane and 87.5 along c, with a harmonic mean of 22.5.", "The mean plasma frequency is 2.32 eV for the majority spin and 1.72 eV for the minority spin, which add in squares. In these sums the two spins have 0.22 and 0.14 states per eV and atom, with root-mean-square velocities of 3.79 and 3.47 × 10⁵ m/s. With one relaxation time, the current's spin polarisation is 29%, in favour of the majority spin."]}, "run_times": {"this_property": ["r²SCAN single point with band energies, 3 runs (10 atoms, 576 k-points, spin-polarised): from 19 s (bands at 63 k-points) to 27 s (bands at 320 k-points) on 16 vCPUs (AMD EPYC), summing to 68 s.", "BoltzTraP2, band interpolation and Boltzmann transport, 2 runs (10 atoms): 5 s (15 bands, 63 irreducible k-points) and 7 s (14 bands, 144 irreducible k-points) on 4 vCPUs (Intel Xeon).", "Together these used 19 vCPU-minutes."]}}